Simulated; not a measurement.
{"film": "amorphous In–Hf oxide (In:Hf = 5:1)", "defect": "one H in an oxygen vacancy", "series": "Single H atoms in oxygen vacancies in amorphous In–Hf oxide (In:Hf = 5:1), from site to site", "method": "Plane-wave PAW DFT in our DFT code, at the one k-point (¼, ¼, ¼) and at the film's own fixed lattice. r²SCAN found the structures, with the middle of a smooth cutoff at 330 eV in the searches and then at 540 eV. HSE06, DD-PBE0 and HISS are single points at those structures, at 510 eV. DD-PBE0 has 1/ε∞ = 0.243 of exact exchange, by the film's calculated ε∞, and HISS is a double range-separated hybrid. An even number of electrons was relaxed without spin, and then tested for a lower magnetic state in r²SCAN, but in the hybrids only at saddles with a narrow gap. \"HSE06, relaxed\" is no single point, but has each structure converged again in HSE06. At each charge DFT relaxed starting structures about the site, and for a full shell that stayed there a learned potential proposed more. The lowest form at the site was taken, which needn't be the lowest in the cell. Where hops were searched, it then settled, step by step, into any lower minimum that it reaches with its electrons kept, either over less than 0.2 eV or, if that minimum is no hop away, by a way no higher than its lowest hop. Values are for the settled form unless they say otherwise. Only forms with the H on metal were searched, and a hydroxyl beside trapped electrons may lie lower, as one did by 1.1 eV in r²SCAN in a cell of amorphous SnO₂. Further electrons count as the defect's if a metal within 4.2 Å of the H has a good share of them, so their trap may be a new bond beside it. Some starts at −1 moved metals, an O or the H by 1 to 3 Å to make room for one, and how fast such a form arises is unknown. The learned potential followed up only the first round of those starts, and only where that gave a new or lower form. A formation energy has the Fermi level at the conduction edge, counts O from ½O₂ and H from ½H₂ at rest, and has Kumagai and Oba's correction for a charge's images. A level (q/q′) is the Fermi level at which those charges tie. Levels are counted from the same method's conduction edge in the perfect cell, with its atoms at rest, so a negative one is in the gap and a positive one in the band. That edge is at Γ, from a 2×2×2 mesh. Electrons that spread over more than a quarter of the atoms are the band's, and give no value. Atoms' shares and charges, lengths and harmonic wavenumbers are r²SCAN's. A free energy adds the ideal gas and three modes for each atom that comes or goes, and no other change in the film's vibrations or edges. To see whether the glass itself had relaxed, each full shell's form was undone, with any missing O put back in the best of up to 25 holes. A form one hop away wasn't, and may include such a gain. It's the end of one of the lowest few hops, and others may end lower. A metal counts as bonded to O and to H within 2.65 and 2.45 Å for In and 2.75 and 2.45 Å for Hf. A bond to O is broken or made if it passes that by 0.15 Å on both sides. Coordinates are in Å from the O, the vacant site, the H or the middle of two H.", "film's_making": "The film is modelled by 6 cubic and periodic cells of 155 atoms, with no surface and no hydrogen of their own. They're fully oxidised (In at +3, Hf at +4), so no cation dopes them, and they have no carriers. A learned potential cooled each from a melt, at 30 K/ps from 1,900 to 700 K, at no pressure. Its cations began mixed at random, and cells so small can't show whether they would separate. 5 more of this film's cells were dropped for beginning to crystallise. r²SCAN relaxed the cells to zero pressure, though a cube keeps a shear stress, mostly of 1 to 2 GPa, and aged them: it put a vacancy (neutral, and +2) or a proton at each O, or a hydride beside each metal atom, relaxed, undid that and relaxed again, and kept forms that were over 0.04 eV lower with no O–O or metal–metal bond. A wider search can still find lower ones. A sputtered or ALD film isn't made so, and its structure may differ.", "known_errors": "A random sample of defects was repeated, across some tens of amorphous oxides of In or Sn with various other cations. At the same structures, 34 r²SCAN levels differed in VASP by 0.03 eV, and 70 formation energies by 0.05 (root mean squares; 2 and 4% of the gap). From each method's conduction edge, 136 levels lay on average 0.53 eV higher in r²SCAN than in the RPA with G₀W₀'s edge, and 0.38 higher in HSE06 (20 and 14% of G₀W₀'s gap). DD-PBE0's and HISS's differed from the RPA's by 2 and 4% of it (root mean squares), though their gaps are 19 and 23% wider. None of those was a one-electron level, or that of a hydroxyl's own search. The following tests are of the same methods in amorphous In–Ga–Zn oxides, and not in this film. At 34 sites r²SCAN's search was repeated with twice the effort and another seed. Of their 60 forms, 49 kept their energy within 0.05 eV. Seven came out lower, by up to 0.4 eV (about 30% of r²SCAN's gap), and four higher, by up to 0.75. Forms in five compositions were relaxed again in cells eight times as large, in r²SCAN at the lower cutoff and with no new search. Some bare vacancies then gave their electrons to the band, and fell by 0.4 to 1.5 eV (30% of r²SCAN's gap or more), so the small cell can hold forms that a film wouldn't. They were all three neutral ones whose filled level lay within 0.3 eV of the conduction edge, three of 13 from there to 0.7, and seven of nine at +1 within 0.6, but none of 13 deeper forms. With electrons kept at the defect, 39 levels moved by 0.05 eV (root mean square; 4% of that gap), and 81 formation energies by 0.06, but 20 others, in which more than five atoms move over 0.5 Å, by 0.18 (15%). Those tests were made before starts that rearrange the film were added at −1. With about twice the starts, that form's energy then stayed within 0.05 eV at 11 of 16 sites, fell at two, by up to 0.7 eV (about half of r²SCAN's gap), and rose at three, by up to 0.5. In cells eight times as large, 20 forms with two electrons trapped beside one H were relaxed again too. Five of the nine whose filled level lay over r²SCAN's conduction edge or within 0.3 eV of it gave them to the band, but none of 11 deeper ones. With their electrons kept, their levels moved by 0.05 eV (root mean square; 3% of r²SCAN's gap).", "lab_check": "Nothing that this method gives for defects in this film has been checked against measurements. Against six measured amorphous oxides with Sn or Mg, HSE06's gaps were on average 31% too narrow, and HISS's and DD-PBE0's 12 and 15% off (root mean squares). What follows is of the same method in oxides of In, Ga and Zn alone. We found no measured thermodynamic level or formation energy of this defect in an amorphous film, so those and their trends with composition are unchecked. In crystalline ZnO, r²SCAN makes H on an O site a shallow donor, as is observed. Five of hydrogen's harmonic wavenumbers in crystalline ZnO and In₂O₃ were 5.3% from measured ones in r²SCAN (root mean square, with the stretches' anharmonicity taken out), which just misses our bar of 5%. This defect's two were 8% low and 5% high. HSE06's gap of amorphous InGaZnO₄ is 21% under measured ones, and DD-PBE0's and HISS's are 8 to 9% over.", "cell": {"atoms": "In50 Hf10 O95", "side_Å": 12.62, "film's_density_g/cm³": 7.47}, "site": "cell 3, site 96 (In3), an O that was chosen at random, apart from its cell's others", "that_O_in_the_perfect_film": {"its_metals_(and_how_many_O_each_has)": "In at 2.08 Å (6 O), In at 2.08 Å (5 O), In at 2.10 Å (5 O)", "Bader_charge_e": -1.27, "electron's_potential_energy_over_the_mean_at_O_eV": 0.14, "atoms_within_3.5_Å_xyz": "O 0.00 0.00 0.00; In 1.84 -0.14 0.95; In -1.24 0.69 1.52; In 0.24 0.69 -1.97; O 2.21 1.14 -1.02; O -1.15 -2.32 -1.04; O 0.68 1.03 2.60; O 1.22 -2.18 1.71; O -1.67 2.57 0.63; O -2.91 -0.47 1.11; Hf 0.25 -3.21 0.08; O -1.65 -0.07 -2.79; O 1.54 -2.62 -1.39"}, "cell's_gap_eV": {"r²SCAN": 1.57, "HSE06": 2.5, "DD-PBE0": 3.13, "HISS": 3.4, "HSE06, relaxed": 2.55}, "calculated_static_permittivity_in_the_correction": 18.2, "charges": [{"charge": "+1", "starting_structures": "28", "hydrogen_is": "H on metal", "hydrogen": [{"nearest_O_Å": 2.616, "its_metals": "In at 1.92 Å (4 O), In at 1.93 Å (5 O)", "Bader_charge_e": -0.44}], "from_the_chosen_site_Å": 0.24, "film's_change": {"furthest_move": "In by 0.85 Å", "move_over_0.5_Å": "1 In", "bonds_made": "1 In–O"}, "atoms_within_3.5_Å_xyz": "H 0.00 0.00 0.00; In -1.24 0.67 1.31; In 1.79 -0.18 0.72; O 2.01 1.07 -1.29; O 0.67 1.00 2.38; O -1.02 -2.17 -1.22; O 1.18 -2.17 1.44; O -1.65 2.53 0.38; O -2.88 -0.49 0.86; In 0.51 1.10 -2.88; Hf 0.25 -3.26 -0.14; O -1.25 -0.59 3.07; O -1.49 0.06 -3.07", "H's_wavenumbers_cm⁻¹": [1258, 1086, 644], "formation_energy_eV": {"r²SCAN": 3.05, "HSE06": 3.06, "DD-PBE0": 3.35, "HISS": 3.71, "HSE06, relaxed": 3.1}, "of_which_the_images'_correction_in_r²SCAN_eV": 0.08, "to_add_for_a_free_energy_eV": {"for its O, against 0.2 bar of O₂": {"100 °C": -0.39}, "for its H, against 0.05 bar of H₂": {"100 °C": 0.3, "250 °C": 0.42}, "note": "Those two gases can't be in equilibrium together. In H₂, water sets a far lower potential for O, which wasn't calculated."}}, {"charge": "0", "starting_structures": "4, of which 3 gave electrons to the conduction band", "hydrogen_is": "H on metal", "hydrogen": [{"nearest_O_Å": 2.323, "its_metals": "In at 1.91 Å (6 O), Hf at 2.14 Å (6 O)", "Bader_charge_e": -0.52}], "trapped_electrons": {"of_the_highest_filled_level": "In with 4 O has 19% (and gains 0.31 e), In with 5 O has 16% (and gains 0.27 e)", "closest_of_those_metals": "In–In at 3.13 Å, against 3.24 in the perfect film"}, "from_the_chosen_site_Å": 2.58, "film's_change": {"furthest_move": "In by 0.83 Å", "move_over_0.5_Å": "1 In", "bonds_made": "1 In–O"}, "trapped_electrons'_Kohn–Sham_level_eV": {"r²SCAN": -0.2, "HSE06": -0.6, "DD-PBE0": -1.21, "HISS": -1.05}, "formation_energy_eV": {"r²SCAN": 4.69, "HSE06": 4.61, "DD-PBE0": 4.61, "HISS": 5.06}}, {"charge": "−1", "starting_structures": "56, of which 32 gave electrons to the conduction band and 4 went to another place or bonding", "hydrogen_is": "H on metal", "hydrogen": [{"nearest_O_Å": 2.32, "its_metals": "In at 1.83 Å (5 O), Hf at 2.09 Å (6 O)", "Bader_charge_e": -0.53}], "trapped_electrons": {"of_the_highest_filled_level": "In with 5 O has 20% (and gains 0.61 e), In with 4 O has 16% (and gains 0.48 e)", "closest_of_those_metals": "In–In at 2.83 Å, against 3.24 in the perfect film"}, "from_the_chosen_site_Å": 1.81, "film's_change": {"furthest_move": "In by 0.68 Å", "move_over_0.5_Å": "1 In and 1 O"}, "atoms_within_3.5_Å_xyz": "H 0.00 0.00 0.00; In 0.94 -0.34 -1.53; Hf -0.67 1.98 -0.05; O -1.21 1.05 1.68; In -0.44 -0.95 2.23; O -0.10 1.45 -2.05; O -1.06 -1.45 -1.99; O 2.70 -0.34 -0.19; O 1.38 2.52 0.10; O -2.48 1.83 -1.05; In 2.26 -1.67 1.84; In -2.96 -0.28 -1.63", "H's_wavenumbers_cm⁻¹": [1571, 1029, 613], "trapped_electrons'_Kohn–Sham_level_eV": {"r²SCAN": -0.22, "HSE06": -0.7, "DD-PBE0": -1.32, "HISS": -1.15, "HSE06, relaxed": -0.84}, "formation_energy_eV": {"r²SCAN": 4.42, "HSE06": 4.08, "DD-PBE0": 3.8, "HISS": 4.13, "HSE06, relaxed": 4.04}, "of_which_the_images'_correction_in_r²SCAN_eV": 0.07, "to_add_for_a_free_energy_eV": {"for its O, against 0.2 bar of O₂": {"100 °C": -0.39}, "for its H, against 0.05 bar of H₂": {"100 °C": 0.31}, "note": "Those two gases can't be in equilibrium together. In H₂, water sets a far lower potential for O, which wasn't calculated."}}], "level_(+1/−1)_from_the_conduction_edge_eV": {"r²SCAN": 0.69, "HSE06": 0.51, "DD-PBE0": 0.22, "HISS": 0.21, "HSE06, relaxed": 0.47}, "stable_charge_at_the_conduction_edge,_before_any_hop": {"r²SCAN": "+1", "HSE06": "+1", "DD-PBE0": "+1", "HISS": "+1", "HSE06, relaxed": "+1"}, "those_methods_agree_on_it": true, "formation_energy_of_this_site's_vacancy_with_no_H,_before_any_settling_elsewhere,_by_charge_eV": {"+2": {"r²SCAN": 2.77, "HSE06": 2.86, "DD-PBE0": 3.45, "HISS": 3.89, "HSE06, relaxed": 2.94}, "0": {"r²SCAN": 3.51, "HSE06": 3.32, "DD-PBE0": 3.33, "HISS": 3.8, "HSE06, relaxed": 3.33}}, "energy_of_filling_it_from_H₂,_for_each_H,_with_electrons_at_the_conduction_edge_eV": {"from charge 0 to +1": {"r²SCAN": -0.46, "HSE06": -0.26, "DD-PBE0": 0.02, "HISS": -0.09, "HSE06, relaxed": -0.22}, "from charge +2 to +1": {"r²SCAN": 0.28, "HSE06": 0.2, "DD-PBE0": -0.09, "HISS": -0.18, "HSE06, relaxed": 0.16}}, "notes": ["At charge 0, in relaxed HSE06, the electrons lie in the conduction band, so there is no value.", "At charge 0, in r²SCAN, the highest filled level lies over the conduction edge or within 0.6 eV of it, so in a larger cell the band may take its electrons.", "At charge 0, the program warns of gap_may_close in relaxed HSE06.", "At charge 0, relaxing in HSE06 led to another structure, with a move of 2.3 Å, so that has no value.", "At charge −1, in r²SCAN, the highest filled level lies over the conduction edge or within 0.3 eV of it, so in a larger cell the band may take its electrons."], "note_on_the_runs": "A run of rough relaxations has up to four, with the time of all and the steps of the longest.", "run_times": ["rough r²SCAN relaxations of a search, in our DFT code, 30 runs (155 atoms): 65 to 3,432 s each on 4 vCPUs (AMD EPYC, Intel Xeon).", "relaxations with a learned potential, and not DFT, 2 runs (155 atoms): 4 to 6 s each on one shared H100.", "r²SCAN relaxation and single point, in our DFT code, 4 runs (155 atoms): 299 to 376 s each on 8 vCPUs (AMD EPYC, AMD EPYC 9755, Intel Xeon).", "single points in HSE06, DD-PBE0, HISS, with the search for lower states, in our DFT code, 4 runs (155 atoms): 45 to 99 s each on one H100.", "HSE06 relaxation and single point, in our DFT code, 4 runs (155 atoms): 24 to 67 s each on one H100.", "r²SCAN force constants by finite differences, in our DFT code, 3 runs (155 atoms): 194 to 247 s each on 8 vCPUs (AMD EPYC 9755, Intel Xeon).", "the molecule O₂ in each method, in our DFT code (2 atoms): 53 s on one H200.", "the molecule H₂ in each method, in our DFT code (2 atoms): 69 s on one H200.", "single points in r²SCAN, HSE06, DD-PBE0, HISS, with the search for lower states, in our DFT code (155 atoms): 122 s on one H100.", "single points in HSE06, with the search for lower states, in our DFT code (155 atoms): 38 s on one H100."]}